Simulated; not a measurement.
{"formula": "MnCoNi2", "space_group": "P4/mmm", "property": "magnetic moments under pressure", "method": {"name": "r²SCAN, from cells of slightly less and more volume with the shape and atoms relaxed, at 0 K", "program": "dft", "known_error": "In our tests of r²SCAN on three strongly magnetic metals, the net moment's fall with pressure was within 12% of the measured one in two of them, but three times too small in YFe₂, and in 29 crystals whose d ln m/d ln V was 1 or more, another meta-GGA found no magnetic order in half, and typically differed by a factor of two in the rest."}, "notes": ["The remaining notes are on the crystal's structure and ground state.", "r²SCAN puts the magnetic metals Cr, Fe and Co too low in energy beside many of their compounds, so one that has been made can seem unstable, most of all where that element is among its competing phases.", "r²SCAN can give a metal moments that are too large, or that the real one lacks, and can choose the wrong order."], "values": {"log_moment_slope_with_log_volume": 0.48, "hydrostatic_bulk_modulus_GPa": 173}, "structure": {"cell": {"a": 3.628, "c": 3.469}, "sites": [["Mn", "1a", 0, 0, 0], ["Co", "1c", 0.5, 0.5, 0], ["Ni", "2e", 0, 0.5, 0.5]], "relaxed_in": "r²SCAN", "starting_structure": "a calculated one from the Alexandria database"}, "ground_state": {"method": "r²SCAN", "program": "dft", "energy_above_hull_meV_per_atom": 51, "magnetic_order": "ferromagnetic"}, "notes_on_the_results": {"notes": ["With 2% less and more volume (steps of 0.02 in ln V), and the shape and atoms relaxed, in the same magnetic order, the pressure changes by +3.61 and −3.32 GPa, which is a bulk modulus of 173 GPa. Each 1% of volume changes a by 0.40% and c by 0.20%.", "The integral of the spin density's size, which is 1.93 μB per atom, changes by −0.99% when squeezed and by +0.93% when stretched, so d ln m/d ln V is 0.48. The net moment changes by −0.063 and +0.057 μB per formula unit."]}, "run_times": {"this_property": ["r²SCAN relaxation in a fixed cell, 7 runs (4 atoms, 4,394 k-points, spin-polarised, 1 step): 8 to 17 s each on 16 vCPUs, summing to 85 s."]}}